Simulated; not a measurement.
{"formula": "TiMnPd2", "space_group": "I4/mmm", "property": "relaxed structure and formation energy", "method": {"name": "r²SCAN", "program": "dft", "known_error": "On magnetic metals in our tests, it missed measured formation enthalpies by 0.08 eV per atom and volumes by 2% on average. Its competing phases and elements may have used any of our builds. Put on one zero, their energies agreed within 0.13 meV per atom in nine of ten, but about one magnetic run in fifty ended in another state."}, "notes": ["A learned potential took the relaxation's first steps, and DFT finished it. No distortion of lower symmetry was looked for, except any that an order of spins or orbitals brings, so the crystal may be unstable against one.", "The hull is built from a list of measured and predicted phases of these elements, in the same method. Most of those were relaxed by a learned potential and then loosely by DFT, which in a few left the potential's cell as it was.", "In our tests the cohesive energies of 22 transition metals missed by 0.4 eV per atom on average, and a compound carries its elements' errors in proportion.", "The states at the Fermi level are averaged over about 0.1 eV.", "The formation energy is relative to ω-Ti (lower in r²SCAN than its usual form), antiferromagnetic δ-Mn (lower in r²SCAN than its usual form) and fcc Pd (ferromagnetic in r²SCAN, unlike the real metal; the moments lower that metal by about 10 meV per Pd atom).", "Our list of phases has no other structure of this formula, so none was compared.", "r²SCAN can give a metal moments that are too large, or that the real one lacks, and can choose the wrong order."], "values": {"formation_energy_eV_per_atom": -0.532, "energy_above_hull_meV_per_atom": 18, "cohesive_energy_eV_per_atom": 4.56, "band_gap_eV": 0.0, "states_at_fermi_level_per_eV_per_atom": 0.41, "unenhanced_sommerfeld_coefficient_mJ_per_K2_per_mol_of_atoms": 0.97, "density_g_per_cm3": 8.72, "volume_Å3_per_atom": 15.02, "magnetic_order": "antiferromagnetic", "kind_of_order_is_decided_in_this_method": true, "net_moment_μB_per_formula_unit": 0.0, "dimensions_of_bonding": 3, "is_polar": false, "nearest_neighbours_Å": {"Mn–Pd": 2.74, "Ti–Pd": 2.74}, "neighbours": {"Ti": "8 Pd at 2.74 Å and 4 Mn at 2.83 Å [cuboctahedron]", "Mn": "8 Pd at 2.74 Å and 4 Ti at 2.83 Å [cuboctahedron]", "Pd": "4 Ti at 2.74 Å, 4 Mn at 2.74 Å and 4 Pd at 2.83 Å [cuboctahedron]"}, "lowest_mixture_of_other_formulas": [{"formula": "MnPd", "space_group": "P4/mmm", "share_of_atoms": 0.5, "formation_energy_eV_per_atom": -0.544, "structure_is_from": "the Materials Project"}, {"formula": "Ti2Pd3", "space_group": "Cmcm", "share_of_atoms": 0.312, "formation_energy_eV_per_atom": -0.616, "structure_is_from": "the Materials Project"}, {"formula": "Ti2Pd", "space_group": "I4/mmm", "share_of_atoms": 0.188, "formation_energy_eV_per_atom": -0.453, "structure_is_from": "the Materials Project"}], "energy_above_that_mixture_meV_per_atom": 18}, "structure": {"cell": {"a": 4.001, "c": 7.507}, "sites": [["Ti", "2a", 0, 0, 0], ["Mn", "2b", 0, 0, 0.5], ["Pd", "4d", 0, 0.5, 0.25]], "relaxed_in": "r²SCAN", "before_relaxation": {"source": "a calculated one from the Alexandria database", "space_group": "I4/mmm", "cell": {"a": 3.951, "c": 7.679}, "sites": [["Ti", "2a", 0, 0, 0], ["Mn", "2b", 0, 0, 0.5], ["Pd", "4d", 0, 0.5, 0.25]]}}, "run_times": {"relaxation_and_ground_state": ["The learned potential PET-OMat, first guess at the structure, which DFT may not use (4 atoms): 11 s on 4 vCPUs (AMD EPYC).", "r²SCAN single point, 2 runs (4 atoms, spin-polarised): 9 s (147 k-points) and 22 s (800 k-points, light settings) on 4 vCPUs (AMD EPYC).", "r²SCAN relaxation (4 atoms, 800 k-points, spin-polarised, 6 steps): 20 s on 4 vCPUs (AMD EPYC).", "r²SCAN relaxation, 3 runs (spin-polarised): from 11 s (8 atoms, 300 k-points, 6 steps) to 16 s (4 atoms, 3,456 k-points, 5 steps) on 16 vCPUs (AMD EPYC), summing to 40 s.", "r²SCAN single point, 7 runs (spin-polarised): from 7 s (4 atoms, 800 k-points, light settings) to 24 s (8 atoms, 720 k-points) on 4 vCPUs (AMD EPYC), summing to 92 s.", "r²SCAN single point, 2 runs (spin-polarised, light settings): 12 s (8 atoms, 500 k-points) and 20 s (16 atoms, 256 k-points) on 16 vCPUs (AMD EPYC).", "r²SCAN single point with band energies (8 atoms, 720 k-points, bands at 186 k-points, spin-polarised): 14 s on 16 vCPUs (AMD EPYC).", "Together these used 33 vCPU-minutes."]}}